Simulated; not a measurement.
{"formula": "Fe2TaIn", "space_group": "Fm-3m", "property": "magnetic ground state among collinear orders", "method": {"name": "r²SCAN", "program": "dft", "known_error": "On metals of V to Ni other than oxides and halides in our tests, it told rightly whether a magnet has a net moment or is an antiferromagnet in 82 of 96, made strong magnets' net moments 14% too large on average, and gave moments to 13 of 22 that have no magnetic order. Its competing phases and elements may have used any of our builds. Put on one zero, their energies agreed within 0.13 meV per atom in nine of ten, but about one magnetic run in fifty ended in another state."}, "notes": ["The moments are spins alone, and a site's is that within a sphere whose radius is about 0.4 of its atom's shortest bond.", "The values with spin–orbit coupling rest on a further run, with no atom moved and the spins started along c. All the others leave it out.", "r²SCAN puts the magnetic metals Cr, Fe and Co too low in energy beside many of their compounds, so one that has been made can seem unstable, most of all where that element is among its competing phases.", "Plain r²SCAN's moments in the antiferromagnetic metals that we tested were about right where the measured ones are large, but 1 to 2 μB too high where those are about 2 μB or less. Plain r²SCAN also gives moments, small or large, to many metals that have no magnetic order."], "caution": "Some of these results are doubtful; see the notes after them.", "values": {"magnetic_order": "antiferromagnetic", "kind_of_order_is_decided_in_this_method": true, "net_moment_μB_per_formula_unit": 0.0, "site_moments_μB": {"Fe": [2.35, -2.35]}, "with_spin_orbit": {"sizes_of_spin_moments_μB": {"Fe": 2.34}}, "without_it_on_the_same_k_points": {"sizes_of_spin_moments_μB": {"Fe": 2.35}}, "list_of_orders": [{"order": "the ground state's order (spins opposed in 1/3 of the Fe–Fe pairs at 3.12 Å)", "energy_meV_per_magnetic_atom": -179}, {"order": "spins opposed in half of the Fe–Fe pairs at 3.12 Å", "energy_meV_per_magnetic_atom": -72}, {"order": "parallel spins on Fe with Ta opposed", "energy_meV_per_magnetic_atom": 0}, {"order": "spins opposed in all of the Fe–Fe pairs at 3.12 Å (1.6 μB on Fe)", "energy_meV_per_magnetic_atom": 21}]}, "structure": {"cell": {"a": 6.215}, "sites": [["Fe", "8c", 0.25, 0.25, 0.25], ["Ta", "4a", 0, 0, 0], ["In", "4b", 0.5, 0.5, 0.5]], "relaxed_in": "r²SCAN", "starting_structure": "a calculated one from the Open Quantum Materials Database"}, "ground_state": {"method": "r²SCAN", "program": "dft", "energy_above_hull_meV_per_atom": 101}, "notes_on_the_results": {"notes": ["By their coarse meshes of k-points, the list's energies can be several meV off.", "Spins are opposed in 1/3 of the Fe–Fe pairs at 3.11 Å and in 2/3 at 4.40 Å. The spins form alternating (100) layers, 3.1 Å apart.", "This is the lowest state found from eight collinear starts. The list's distances and energies, per Fe, are from rougher runs with fewer k-points, on the structure relaxed from parallel spins. With the two compared states relaxed and with the full k-points, this state lies 187 meV per Fe below the state whose large Fe spins are parallel. The list leaves out further states, from +27 up.", "In its magnetic order, a distortion strains the crystal by up to 0.9%, which is averaged out in the structure that is given."]}}